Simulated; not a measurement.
{"formula": "Y2IrPt3Si4", "space_group": "P-4m2", "property": "orbital make-up of the electronic states", "method": {"name": "r²SCAN, with Löwdin's projections of the states", "program": "our DFT code", "known_error": "In our tests on 61 crystals, our DFT code and VASP agreed within 0.05 eV on a centre and 1 point on a share nine times in ten, but another choice of orbitals often changes a share by 10 to 60% of itself, and typically moves a centre by 0.1 eV, or by 0.3 for an early metal's d and 0.7 for a metal's p."}, "notes": ["Our DFT code projects the states on free atoms' orbitals, made orthogonal by Löwdin's method, and our own script averages over energy, so counts and shares are approximate.", "A shell's centre is the mean energy of the middle 80% of its filled states, over all its element's atoms, and its marks are the means around their 10% and 90% points. Its count includes its share of the bonds, so a formally empty shell has one too.", "Energies are from the Fermi level, and states are counted down to −12 eV, or −17 for Y 4d and Si 3p. A shell may have gaps between its marks, so its centre is a mean and needn't be a level. Weight in a distant band can pull a mark far out, and the centre too.", "Densities of states are of both spins, and are converged to about 5%, except beside narrow peaks and in dips. Those at the Fermi level are averaged over about 0.1 eV, so beside a steep edge they take in its tail.", "The rest of the states lies in shells that aren't named, such as most elements' outer s, or in no orbital, as between the atoms. Most metals' empty p shells aren't projected on, so their neighbours' counts and shares take in part of that weight.", "The d shell of Y is wide enough to take in part of the neighbours' states, so its weight in the filled states and at the Fermi level can be too high.", "These states are calculated without spin–orbit coupling, which would split Ir 5d and Pt 5d."], "values": {"filled_shells": {"Y 4d": {"electrons_per_atom": 2.2, "centre_eV": -3.05, "lower_mark_eV": -8.4, "upper_mark_eV": -0.4}, "Ir 5d": {"electrons_per_atom": 8.1, "centre_eV": -3.7, "lower_mark_eV": -6.5, "upper_mark_eV": -1.7}, "Pt 5d": {"electrons_per_atom": 8.9, "centre_eV": -4.93, "lower_mark_eV": -7.0, "upper_mark_eV": -2.6}, "Si 3p": {"electrons_per_atom": 2.9, "centre_eV": -4.54, "lower_mark_eV": -7.9, "upper_mark_eV": -1.0}}, "states_at_the_fermi_level_per_eV_per_atom": 0.37, "mean_states_per_eV_per_atom_in_ranges_from_the_fermi_level": {"−1.5 to 0 eV": 0.39, "−0.3 to 0 eV": 0.34, "0 to 0.3 eV": 0.42, "0 to 1.5 eV": 0.36}, "shares_at_the_fermi_level_percent": {"Y 4d": 31, "Si 3p": 27, "Pt 5d": 16, "Ir 5d": 14, "the rest": 12}, "states_at_the_fermi_level_per_eV_per_atom_of_its_element": {"Y 4d": 0.58, "Ir 5d": 0.51, "Pt 5d": 0.2, "Si 3p": 0.25}}, "structure": {"cell": {"a": 4.085, "c": 10.099}, "sites": [["Y", "2g", 0, 0.5, 0.2511], ["Ir", "1a", 0, 0, 0], ["Pt", "1b", 0.5, 0.5, 0], ["Pt", "2g", 0, 0.5, 0.6279], ["Si", "1c", 0.5, 0.5, 0.5], ["Si", "1d", 0, 0, 0.5], ["Si", "2g", 0, 0.5, 0.8648]], "relaxed_in": "r²SCAN", "starting_structure": "a calculated one from the Alexandria database"}, "ground_state": {"method": "r²SCAN", "program": "our DFT code", "energy_above_hull_meV_per_atom": 10, "magnetic_order": "none"}, "notes_on_the_results": {"notes": ["Within 1.5 eV of the Fermi level the density of states, per eV and atom and averaged over about 0.1 eV, is highest (0.58) at −1.15 eV. Within 1.5 eV of the Fermi level it is lowest (0.28) at −0.55 eV."]}, "run_times": {"this_property": ["Our DFT code, r²SCAN single point with density of states (10 atoms, 324 k-points, 1,792-point k-mesh for the density of states): 24 s on 16 vCPUs (AMD EPYC)."]}}